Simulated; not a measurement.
{"formula": "Cu2BeSnSe4", "space_group": "I-4", "property": "point defect", "of": {"defect": "Se vacancy"}, "method": {"name": "HSE06 supercell at one k-point, with the atoms held where r²SCAN left them after a search in PBEsol, and corrected for its size", "program": "VASP 6.6.1, with our DFT code for the band gap and the permittivities, and pydefect 0.10.1 for the correction", "known_error": "Seven anion vacancies' levels were 0.5 eV from measured ones on average."}, "notes": ["The remaining notes are on the crystal's structure and ground state.", "r²SCAN puts Cu's and Ag's filled d levels too high, so such a compound's gap is typically 0.6 to 1.1 eV too narrow, and can close."], "caution": "Some of these results are doubtful; see the notes after them.", "structure": {"cell": {"a": 5.593, "c": 11.016}, "sites": [["Cu", "2a", 0, 0, 0], ["Cu", "2c", 0, 0.5, 0.25], ["Be", "2b", 0, 0, 0.5], ["Sn", "2d", 0, 0.5, 0.75], ["Se", "8g", 0.224, 0.2507, 0.3871]], "relaxed_in": "r²SCAN", "starting_structure": "a calculated one, made by putting other elements into a structure from the Materials Project or the Crystallography Open Database and relaxing it with the learned potential PET-OMat"}, "values": {"host_band_gap_eV": 1.2, "stable_charges": [0], "further_charges_may_be_stable": true, "transition_levels": []}, "ground_state": {"method": "r²SCAN", "program": "our DFT code", "energy_above_hull_meV_per_atom": 18, "magnetic_order": "none"}, "notes_on_the_results": {"notes": ["Charges from +2 to 0 were calculated, in a supercell of 48 atoms whose images lie 10.4 Å apart. There, at one mean-value k-point, away from Γ, VASP relaxed six defect structures with PBEsol, and then, with r²SCAN, the best at each charge that the defect held. A relaxation stops, often at its first step in the second functional, once it is predicted to gain under 4 meV more in the first or 8 meV in the second, and that gain is counted. One that runs out of steps may have up to 50 meV left. The size correction (after Kumagai and Oba) uses a static permittivity of 11.9 to 12.5 by axis, from our DFT code's perturbation theory with r²SCAN. That functional gives this crystal a direct gap of only 0.48 eV, so the permittivity is a rough one, from a coarse k-mesh that avoids the points of high symmetry.", "VASP then ran HSE06 on one of the defect's structures and on the perfect cell, with the atoms held. Those are the states that were stable in r²SCAN or might become so, and the hybrid hasn't tested any other charge. The valence-band top is the perfect cell's highest level, moved by r²SCAN's step from its k-point to the true top, and the gap of 1.2 eV is HSE06's by our DFT code. These values leave out spin–orbit coupling, which narrows the ground state's gap by 0.03 eV.", "The defect is neutral at every Fermi level, with no level found in the gap. No positive state was found to be stable in the gap. No negative state was found to be stable in the gap.", "Counting from the valence-band top, the study from r²SCAN's energies, in the same gap, has no level in the gap.", "At a charge of 0, its nearest Be (at first 2.25 Å away) moves about 0.55 Å outwards, its 2 nearest Cu (at first 2.42 Å away) move about 0.5 Å outwards, and its nearest Sn (at first 2.57 Å away) moves about 0.6 Å inwards.", "No run was made at a negative charge, since the search stops where PBEsol shows no level of the defect's own for more electrons, so such a state isn't ruled out."]}, "run_times": {"this_property": ["Our DFT code, r²SCAN single point (8 atoms, 4×4×4 k-mesh): 7 s on 4 vCPUs (AMD EPYC).", "Our DFT code, HSE06 single point with band energies (8 atoms, 5×5×5 k-mesh, bands at 1 k-point): 70 s on 16 vCPUs (AMD EPYC).", "Our DFT code, r²SCAN single point with band energies (8 atoms, 128 k-points, bands at 4 k-points): 10 s on 4 vCPUs (AMD EPYC).", "Our DFT code, r²SCAN DFPT permittivity and Born charges with their ground state (8 atoms, 4×4×4 k-mesh): 12 min on 4 vCPUs (AMD EPYC).", "Our DFT code, r²SCAN DFPT Γ-point phonons with their ground state (8 atoms, 4×4×4 k-mesh): 11 min on 16 vCPUs (AMD EPYC).", "pydefect, finite-size charge corrections, 3 runs: 2 s each on 4 vCPUs (AMD EPYC), summing to 6 s.", "Its runs, timed or not, include those on the perfect crystal, and the semilocal search for the defect's structures."]}}